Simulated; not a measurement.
{"formula": "RbSnF5", "space_group": "C2/c", "property": "band gap", "method": {"name": "HSE06, without phonons or spin–orbit coupling, but for the values that name the coupling", "program": "dft"}, "notes": ["The change that spin–orbit coupling makes to the gap is from HSE06 made self-consistent with it."], "structure": {"cell": {"a": 10.136, "b": 7.696, "c": 8.196, "beta": 113.09}, "sites": [["Rb", "4e", 0, 0.474, 0.25], ["Sn", "4a", 0, 0, 0], ["F", "4e", 0, 0.0405, 0.25], ["F", "8f", 0.0099, 0.2515, 0.9775], ["F", "8f", 0.2065, 0.0131, 0.6017]], "relaxed_in": "r²SCAN", "starting_structure": "a calculated one from the Alexandria database"}, "values": {"band_gap_eV": 7.24, "gap_type": "direct", "valence_top_at": "Γ", "conduction_bottom_at": "Γ", "least_direct_gap_eV": 7.24, "band_gap_with_spin_orbit_eV": 7.24, "least_direct_gap_with_spin_orbit_eV": 7.24}, "ground_state": {"method": "r²SCAN", "program": "dft", "energy_above_hull_meV_per_atom": 18, "band_gap_eV": 5.81, "band_gap_with_spin_orbit_eV": 5.82, "magnetic_order": "none"}, "notes_on_the_results": {"notes": ["The remaining notes are on the crystal's structure and ground state.", "The crystal lies 18 meV per atom above another structure of this formula, one built by analogy with a form of RbIrF₅, in space group C2/c too but 16% smaller in volume."], "on_the_method": {"known_error": "In our tests on 19 halides to which it gave over 6 eV, HSE06 was 2 eV narrower than the measured gap on average."}}, "run_times": {"this_property": ["HSE06 single point with band energies (14 atoms, 18 k-points, bands at 4 k-points): 8 s on 16 vCPUs (AMD EPYC).", "HSE06 single point (14 atoms, 16 k-points): 6 s on 16 vCPUs (AMD EPYC).", "HSE06+SOC single point (14 atoms, 16 k-points): 45 s on 16 vCPUs (Intel Xeon 6975P-C).", "Together these used 16 vCPU-minutes."]}}